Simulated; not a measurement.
{"formula": "HgZn3Te4", "space_group": "Pmn2_1", "property": "self-trapping of a carrier as a small polaron", "of": {"carrier": "electron"}, "method": {"name": "r²SCAN+rVV10 supercell at one k-point, searched from several distortions in PBEsol, with the carrier's self-interaction avoided by taking its energy from an orbital of the distorted, neutral cell and its forces from a run with a twentieth of it", "program": "VASP 6.6.1, with our DFT code for the permittivities", "known_error": "In 34 cases in oxides and halides, of which only three were free holes, it agreed with measurement on whether a carrier traps itself."}, "notes": ["A starting distortion around a single atom was calculated for Hg and Zn, and for no other element.", "Only a few of the crystal's bonds and sites were distorted, so a trap elsewhere isn't ruled out.", "The values leave out spin–orbit coupling.", "The remaining notes are on the crystal's structure and ground state.", "Without spin–orbit coupling, a narrow gap in r²SCAN+rVV10 of a compound of Sb, Te, Hg or Tl can be too wide as well as too narrow.", "With spin–orbit coupling a gap in r²SCAN+rVV10 is usually too narrow, so it needn't be nearer the real one than the gap without."], "values": {"trapping_energy_eV": 0.0}, "structure": {"cell": {"a": 8.719, "b": 7.549, "c": 7.193}, "sites": [["Hg", "2a", 0, 0.1658, 0], ["Zn", "2a", 0, 0.8273, 0.4953], ["Zn", "4b", 0.2496, 0.335, 0.4935], ["Te", "2a", 0, 0.1617, 0.3906], ["Te", "2a", 0, 0.8155, 0.8617], ["Te", "4b", 0.2388, 0.6594, 0.3604]], "relaxed_in": "r²SCAN+rVV10", "starting_structure": "a calculated one from the Alexandria database"}, "ground_state": {"method": "r²SCAN+rVV10", "program": "our DFT code", "energy_above_hull_meV_per_atom": 9, "magnetic_order": "none"}, "notes_on_the_results": {"notes": ["The supercell has 48 atoms, and its images lie 10.4 Å apart. In that cell, at one mean-value k-point, away from Γ, VASP relaxed three starting distortions with PBEsol, in which none bound the electron, and then the likeliest of them with r²SCAN+rVV10. In r²SCAN+rVV10, at that k-point, the undistorted cell's lowest empty orbital is 44% on Te, 41% on Hg and 15% on Zn, counting only what lies within spheres about the atoms, which would miss much of it if it is s-like.", "No self-trapped electron was found. From the likeliest starting structure it spread too far to count as localised in both functionals, even when the forces that it exerts on the atoms were artificially increased. So the trapping energy is given as 0. A large polaron, wider than the cell, isn't ruled out."]}, "run_times": {"this_property": ["Our DFT code, r²SCAN single point, 2 runs (16 atoms): 12 s (24 k-points) and 52 s (96 k-points) on 4 vCPUs.", "Our DFT code, r²SCAN single point with band energies (16 atoms, 24 k-points, bands at 54 k-points): 18 s on 16 vCPUs (AMD EPYC).", "Our DFT code, r²SCAN single point with band energies (16 atoms, 24 k-points, bands at 9 k-points): 34 s on 4 vCPUs (Intel Xeon Platinum 8259CL).", "Our DFT code, r²SCAN DFPT Γ-point phonons, permittivity and Born charges with their ground state (16 atoms, 48 k-points, 180-point k-mesh for the density and further k-points of its own for the field's response): 13 min on 16 vCPUs (Intel Xeon).", "pydefect, finite-size charge corrections: 2 s on 4 vCPUs (AMD EPYC)."]}}